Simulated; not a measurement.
{"formula": "GdB6", "space_group": "Pm-3m", "property": "relaxed structure and ground state", "method": {"name": "rev-vdW-DF2", "program": "VASP 6.6.1", "in_general": "The crystal is relaxed with density functional theory in VASP, a plane-wave PAW code, using rev-vdW-DF2, a nonlocal van der Waals functional, with spin. DFT starts from a learned potential's guess (PET-MAD or PET-OMat) where that lies near the starting structure, and from the starting structure too where the guess goes far. A few collinear magnetic orders are tried wherever a moment survives, and the relaxation keeps the starting symmetry unless such an order lowers it. All this is at 0 K, for perfectly ordered crystals, without zero-point energy, spin–orbit coupling or a Hubbard U. VASP gives the energies, forces and stresses, and our own optimiser moves the atoms and the cell, with the stress corrected for the finite cutoff."}, "caution": "Some of these results are doubtful; see the notes after them.", "values": {"volume_Å3_per_atom": 9.87, "density_g_per_cm3": 5.34, "formation_energy_eV_per_atom": -0.466, "band_gap_eV": 0.0, "magnetic_order": "antiferromagnetic", "net_spin_moment_μB_per_formula_unit": 0.0, "largest_atomic_spin_moment_μB": 6.77}, "structure": {"cell": {"a": 4.104}, "sites": [["Gd", "1a", 0, 0, 0], ["B", "6f", 0.1988, 0.5, 0.5]], "relaxed_in": "rev-vdW-DF2", "starting_structure": "a measured one from the Crystallography Open Database", "before_relaxation": {"space_group": "Pm-3m", "cell": {"a": 4.112}, "sites": [["Gd", "1a", 0, 0, 0], ["B", "6f", 0.207, 0.5, 0.5]]}}, "measured": ["Measured at an unlisted temperature: a = 4.112 Å (Comptes Rendus Hebdomadaires des Seances de l'Academie des Sciences 234, 2621, 1952; COD 1009053). The relaxed volume is 0.6% smaller. In the measured cell, the relaxed fractional coordinates put every atom within 0.04 Å of its measured place."], "notes_on_the_results": {"notes": ["Relaxed GdB₆: space group Pm-3m, 7 atoms in the primitive cell, 9.87 Å³ per atom, 5.34 g/cm³", "Neighbours: Gd has 24 B at 3.01 Å. B has 5 B (1 at 1.63 and 4 at 1.75 Å) and 4 Gd at 3.01 Å.", "Formation energy: −0.466 eV per atom, from hcp Gd (space group P6_3/mmc, antiferromagnetic in rev-vdW-DF2, unlike the real metal) and α-rhombohedral B (space group R-3m).", "Magnetism: undecided, since the lowest states are too close to rank with confidence. One has a net moment of 6.7 μB per formula unit, and the results here are for another, which is antiferromagnetic, with no net moment. Spins are opposed in 2/3 of the Gd–Gd pairs at 4.10 Å and in 2/3 at 5.80 Å. The spins form alternating (110) layers, 2.9 Å apart. The moments within atomic spheres, whose radii are about 0.4 of each atom's shortest bond and so grow with it, are Gd ±6.77 μB.", "This is the lowest state found from four collinear starts. On the structure relaxed from parallel spins, rougher runs with fewer k-points give the states these energies in meV per Gd, by the share of Gd–Gd pairs that are opposed: this order (2/3 at 4.10 Å), −2.7; parallel, 0; all at 4.10 Å, +4.9; 1/3 at 4.10 Å, +11.5. With the full k-points, and relaxed only where that promised a gain, this state lies 5.4 meV per Gd below parallel spins. This order promised next to none, so its structure is the one to which the parallel start relaxed.", "Band gap (rev-vdW-DF2): none, so it is a metal. Its electrons could fill whole bands, but these overlap the next by at least 1.82 eV. The density of states at the Fermi level, averaged over about 0.1 eV, is 0.26 per eV per atom."]}, "run_times": {"this_calculation": ["VASP, rev-vdW-DF2 single point, 9 runs (spin-polarised): from 11 s (7 atoms, 5×5×5 k-mesh, light settings) to 3.0 min (14 atoms, 432 k-points) on 16 vCPUs, summing to 8.9 min.", "The learned potential PET-OMat, finite-difference Hessian to precondition DFT's relaxation (7 atoms): 7 s on 4 vCPUs (AMD EPYC).", "VASP, rev-vdW-DF2 relaxation (7 atoms, 250 k-points, spin-polarised, 4 steps): 70 s on 16 vCPUs (AMD EPYC).", "VASP, rev-vdW-DF2 single point with band energies (14 atoms, 432 k-points, bands at 108 k-points, spin-polarised): 2.8 min on 16 vCPUs (AMD EPYC).", "Together these used 3.4 vCPU-hours."]}}